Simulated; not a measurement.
{"formula": "Pd8AuAs2", "space_group": "C2/m", "property": "Mössbauer parameters", "of": {"nucleus": "197Au"}, "method": {"name": "r²SCAN", "program": "dft", "known_error": "Those of linear gold(I) were 11 to 38% too small, and those of square-planar gold(III) up to 1.9 mm/s off, most of all where the measured one is near zero."}, "notes": ["Spin–orbit coupling is left out, which can move the gradients at and beside Au. In our tests it moved some heavy elements' by next to nothing, and Bi's in Bi₂Se₃ by over half."], "values": {"sites": {"Au": {"isomer_shift_mm_per_s": null, "quadrupole_splitting_mm_per_s": 0.22, "Vzz_1e21_V_per_m2": 1.93, "asymmetry": 0.77, "Vzz_axis": "at 90° to its shortest bond (to Pd)"}}}, "structure": {"cell": {"a": 7.406, "b": 11.062, "c": 4.476, "beta": 106.47}, "sites": [["Pd", "4g", 0, 0.2438, 0], ["Pd", "4i", 0.3825, 0, 0.1786], ["Pd", "8j", 0.1958, 0.1253, 0.5932], ["Au", "2a", 0, 0, 0], ["As", "4h", 0, 0.3222, 0.5]], "relaxed_in": "r²SCAN", "starting_structure": "a calculated one from the Alexandria database"}, "ground_state": {"method": "r²SCAN", "program": "dft", "energy_above_hull_meV_per_atom": 37, "magnetic_order": "none"}, "notes_on_the_results": {"notes": ["The parameters are for atoms at rest. Velocities are for the γ ray of 77.3 keV. The splitting has the sign of eQVzz, for the ground level's tabulated quadrupole moment Q of +547 mb (Stone, IAEA, INDC(NDS)-0833, 2021).", "At Au the isomer shift comes out as +1.19 mm/s.", "By Löwdin's projections in the DFT code, Au's d orbitals hold 9.75 electrons, and dxy + dx²−y² − (dxz + dyz)/2 − dz² is −0.02, with z along the axis of Vzz. These counts move charge from anions to cations, so they compare only between sites with like neighbours, and to about 0.03 electron. A positive imbalance makes Vzz more positive, but uneven p orbitals, which aren't counted, often outweigh it.", "The isomer shift is against a source in Pt, from the density at the nucleus by a straight line that is fitted to the measured shifts of 12 sites. It misses those by nearly a fifth of their range, so the shift isn't given as a value."]}, "run_times": {"this_property": ["r²SCAN single point with electric field gradients (11 atoms, 1,134 k-points): 84 s on 16 vCPUs (Intel Xeon).", "r²SCAN single point with electric field gradients on a coarser k-mesh as a check (11 atoms, 540 k-points): 2.7 min on 4 vCPUs (Intel Xeon).", "r²SCAN single point (11 atoms, 540 k-points): 31 s on 16 vCPUs (Intel Xeon).", "Together these used 41 vCPU-minutes."]}}